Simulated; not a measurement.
{"material": "amorphous Ba₀.₈Si₀.₂O₁.₂ on GaN", "family": "amorphous insulators on GaN and silicon carbide", "design": {"channel": "GaN", "host": "Ba", "guest": "Si", "share": 0.2, "nitrogen": 0}, "what": "one periodic stack of amorphous Ba₀.₈Si₀.₂O₁.₂ and GaN(0001), with two interfaces", "formula": "Ba36Ga120H18N120O63Si9", "method": "Quenched from the melt with the learned potential PET-MAD, and partly relaxed in r²SCAN with the channel's inner planes held. The barriers use this stack's line-up, HSE06 edges for the channel, and dielectric-dependent PBE0 edges for the vibrating glass. The channel is two mirrored halves, whose backs are capped with hydrogen and face each other across a gap.", "check_against_measurements": {"summary": "Barriers for holes were compared with 18 photoemission values from three groups, mostly of simple oxides on GaN. A change of insulator within one group's values was 0.63 eV off, against 1.03 eV for predicting no change, but among the metal oxides alone it was hardly better than predicting no change. Barriers for electrons failed the same check (1.6 eV off, no better than no change), and oxynitrides, the interface's own dipole and the other properties are unchecked.", "properties": {"barrier for holes": {"bar": "missed, with an error in a change of 0.63 eV, where 0.5 was allowed and predicting no change gives 1.03", "least_change_taken_as_resolved": "0.65 eV"}}, "failed": {"barrier for electrons": "an error in a change of 1.63 eV, against a bar of 0.50 and 1.60 for predicting no change"}}, "known_limit": "Against 12 measured cases on GaN and SiC, ten of this method's conduction edges were within about 0.8 eV, as often high as low. MgO's was about 3 eV too low, and that of an oxide of Al and Ti 1.5 eV too high. So a change in the barrier for electrons between insulators was no better than predicting none.", "caveats": ["By our own rule, a cell is partly crystallised if its cations' strongest Bragg peak is over half a perfect crystal's. Glassy ones have 0.15 to 0.4 of it, and some lie between.", "The hybrid's gaps of these glasses can miss those of real films by about 2 eV either way. Silica's is 9.9 eV against a measured 8.9 (Afanas'ev and Stesmans, 2000), and MgO's barriers on GaN are 2.3 eV for holes and 0.1 for electrons, against a measured 1.2 and 2.8 (Supardan and colleagues, 2019)."], "quench_ps": 13.8, "partly_crystallised": false, "strongest_bragg_peak_of_the_cations": 0.233, "barriers_ev": {"electrons": 2.212, "holes": -0.456}, "r2scan_gap_at_one_k_point_ev": 0.7, "largest_force_left_ev_angstrom": 0.223, "structure_from_learned_potential": {"lattice_angstrom": [[9.567, 5.524, 0.0], [-9.567, 5.524, 0.0], [0.0, 0.0, 51.97]], "sites_fractional": [["Ga", 0.003, 0.5014, 0.5322], ["Ga", 0.1649, 0.829, 0.5433], ["Ga", 0.0021, 0.0007, 0.5401], ["Ga", 0.1706, 0.3365, 0.54], ["Ga", 0.3354, 0.6669, 0.5389], ["Ga", 0.3342, 0.1651, 0.5432], ["Ga", 0.499, 0.5004, 0.5388], ["Ga", 0.6675, 0.8347, 0.5387], ["Ga", 0.5023, 0.0032, 0.5393], ["Ga", 0.6669, 0.3304, 0.5405], ["Ga", 0.835, 0.6726, 0.5396], ["Ga", 0.8338, 0.1667, 0.5402], ["N", 0.1698, 0.668, 0.527], ["N", 0.3311, 0.9967, 0.5289], ["N", 0.1681, 0.1683, 0.5288], ["N", 0.3332, 0.5002, 0.5262], ["N", 0.5009, 0.8348, 0.5276], ["N", 0.5022, 0.333, 0.5286], ["N", 0.6664, 0.6664, 0.527], ["N", 0.8359, 0.003, 0.5275], ["N", 0.67, 0.1691, 0.5267], ["N", 0.8338, 0.5021, 0.5289], ["N", 0.0033, 0.8348, 0.5277], ["N", 0.0012, 0.3323, 0.5276], ["Ga", 0.1696, 0.67, 0.4891], ["Ga", 0.3325, 0.9997, 0.491], ["Ga", 0.1674, 0.1665, 0.4906], ["Ga", 0.3332, 0.4999, 0.4893], ["Ga", 0.5005, 0.834, 0.4898], ["Ga", 0.4993, 0.3323, 0.4905], ["Ga", 0.6662, 0.6665, 0.4896], ["Ga", 0.8341, 0.0005, 0.4899], ["Ga", 0.667, 0.1668, 0.4896], ["Ga", 0.8308, 0.5001, 0.4893], ["Ga", 0.0014, 0.834, 0.4903], ["Ga", 0.0002, 0.3307, 0.4891], ["N", 0.0, 0.5, 0.4776], ["N", 0.1667, 0.8333, 0.4776], ["N", 0.0, 0.0, 0.4776], ["N", 0.1667, 0.3333, 0.4776], ["N", 0.3333, 0.6667, 0.4776], ["N", 0.3333, 0.1667, 0.4776], ["N", 0.5, 0.5, 0.4776], ["N", 0.6667, 0.8333, 0.4776], ["N", 0.5, 0.0, 0.4776], ["N", 0.6667, 0.3333, 0.4776], ["N", 0.8333, 0.6667, 0.4776], ["N", 0.8333, 0.1667, 0.4776], ["Ga", 0.0, 0.5, 0.4399], ["Ga", 0.1667, 0.8333, 0.4399], ["Ga", 0.0, 0.0, 0.4399], ["Ga", 0.1667, 0.3333, 0.4399], ["Ga", 0.3333, 0.6667, 0.4399], ["Ga", 0.3333, 0.1667, 0.4399], ["Ga", 0.5, 0.5, 0.4399], ["Ga", 0.6667, 0.8333, 0.4399], ["Ga", 0.5, 0.0, 0.4399], ["Ga", 0.6667, 0.3333, 0.4399], ["Ga", 0.8333, 0.6667, 0.4399], ["Ga", 0.8333, 0.1667, 0.4399], ["N", 0.1667, 0.6667, 0.4276], ["N", 0.3333, 1.0, 0.4276], ["N", 0.1667, 0.1667, 0.4276], ["N", 0.3333, 0.5, 0.4276], ["N", 0.5, 0.8333, 0.4276], ["N", 0.5, 0.3333, 0.4276], ["N", 0.6667, 0.6667, 0.4276], ["N", 0.8333, 1.0, 0.4276], ["N", 0.6667, 0.1667, 0.4276], ["N", 0.8333, 0.5, 0.4276], ["N", 0.0, 0.8333, 0.4276], ["N", 1.0, 0.3333, 0.4276], ["Ga", 0.1667, 0.6667, 0.39], ["Ga", 0.3333, 1.0, 0.39], ["Ga", 0.1667, 0.1667, 0.39], ["Ga", 0.3333, 0.5, 0.39], ["Ga", 0.5, 0.8333, 0.39], ["Ga", 0.5, 0.3333, 0.39], ["Ga", 0.6667, 0.6667, 0.39], ["Ga", 0.8333, 1.0, 0.39], ["Ga", 0.6667, 0.1667, 0.39], ["Ga", 0.8333, 0.5, 0.39], ["Ga", 0.0, 0.8333, 0.39], ["Ga", 1.0, 0.3333, 0.39], ["N", 0.0, 0.5, 0.3776], ["N", 0.1667, 0.8333, 0.3776], ["N", 0.0, 0.0, 0.3776], ["N", 0.1667, 0.3333, 0.3776], ["N", 0.3333, 0.6667, 0.3776], ["N", 0.3333, 0.1667, 0.3776], ["N", 0.5, 0.5, 0.3776], ["N", 0.6667, 0.8333, 0.3776], ["N", 0.5, 0.0, 0.3776], ["N", 0.6667, 0.3333, 0.3776], ["N", 0.8333, 0.6667, 0.3776], ["N", 0.8333, 0.1667, 0.3776], ["Ga", 0.0, 0.5, 0.34], ["Ga", 0.1667, 0.8333, 0.34], ["Ga", 0.0, 0.0, 0.34], ["Ga", 0.1667, 0.3333, 0.34], ["Ga", 0.3333, 0.6667, 0.34], ["Ga", 0.3333, 0.1667, 0.34], ["Ga", 0.5, 0.5, 0.34], ["Ga", 0.6667, 0.8333, 0.34], ["Ga", 0.5, 0.0, 0.34], ["Ga", 0.6667, 0.3333, 0.34], ["Ga", 0.8333, 0.6667, 0.34], ["Ga", 0.8333, 0.1667, 0.34], ["N", 0.1667, 0.6667, 0.3277], ["N", 0.3333, 1.0, 0.3277], ["N", 0.1667, 0.1667, 0.3277], ["N", 0.3333, 0.5, 0.3277], ["N", 0.5, 0.8333, 0.3277], ["N", 0.5, 0.3333, 0.3277], ["N", 0.6667, 0.6667, 0.3277], ["N", 0.8333, 1.0, 0.3277], ["N", 0.6667, 0.1667, 0.3277], ["N", 0.8333, 0.5, 0.3277], ["N", 0.0, 0.8333, 0.3277], ["N", 1.0, 0.3333, 0.3277], ["H", 0.3333, 1.0, 0.308], ["H", 0.1667, 0.1667, 0.308], ["H", 0.3333, 0.5, 0.308], ["H", 0.5, 0.8333, 0.308], ["H", 0.6667, 0.6667, 0.308], ["H", 0.6667, 0.1667, 0.308], ["H", 0.8333, 0.5, 0.308], ["H", 0.0, 0.8333, 0.308], ["H", 1.0, 0.3333, 0.308], ["Ga", 0.0156, 0.5251, 0.0002], ["Ga", 0.1599, 0.8173, 0.0001], ["Ga", 0.0044, 0.0058, 0.0065], ["Ga", 0.1721, 0.3592, 0.0002], ["Ga", 0.3248, 0.6448, 0.0021], ["Ga", 0.3244, 0.1596, 0.9974], ["Ga", 0.5038, 0.4942, 0.0011], ["Ga", 0.6654, 0.8297, 0.0067], ["Ga", 0.4997, 0.9985, 0.9961], ["Ga", 0.6686, 0.3337, 0.9991], ["Ga", 0.8381, 0.6669, 0.9983], ["Ga", 0.8417, 0.1772, 0.9964], ["N", 0.1802, 0.6707, 0.0162], ["N", 0.3287, 0.9926, 0.0103], ["N", 0.165, 0.1795, 0.0117], ["N", 0.3464, 0.4967, 0.0154], ["N", 0.4951, 0.8259, 0.0105], ["N", 0.4969, 0.3232, 0.0117], ["N", 0.6713, 0.6656, 0.0128], ["N", 0.8328, 0.0024, 0.0113], ["N", 0.669, 0.1651, 0.0101], ["N", 0.8357, 0.5022, 0.012], ["N", 0.0004, 0.8355, 0.0117], ["N", 0.9995, 0.3444, 0.0118], ["Ga", 0.1675, 0.6666, 0.052], ["Ga", 0.3331, 0.999, 0.0486], ["Ga", 0.17, 0.1714, 0.0502], ["Ga", 0.335, 0.4996, 0.0517], ["Ga", 0.4965, 0.8328, 0.05], ["Ga", 0.4996, 0.3312, 0.0495], ["Ga", 0.667, 0.6642, 0.0507], ["Ga", 0.8334, 0.0026, 0.051], ["Ga", 0.6669, 0.1667, 0.0486], ["Ga", 0.8336, 0.4994, 0.0496], ["Ga", 1.0, 0.8313, 0.0505], ["Ga", 0.9998, 0.335, 0.0495], ["N", 0.0, 0.5, 0.0623], ["N", 0.1667, 0.8333, 0.0623], ["N", 0.0, 0.0, 0.0623], ["N", 0.1667, 0.3333, 0.0623], ["N", 0.3333, 0.6667, 0.0623], ["N", 0.3333, 0.1667, 0.0623], ["N", 0.5, 0.5, 0.0623], ["N", 0.6667, 0.8333, 0.0623], ["N", 0.5, 0.0, 0.0623], ["N", 0.6667, 0.3333, 0.0623], ["N", 0.8333, 0.6667, 0.0623], ["N", 0.8333, 0.1667, 0.0623], ["Ga", 0.0, 0.5, 0.0999], ["Ga", 0.1667, 0.8333, 0.0999], ["Ga", 0.0, 0.0, 0.0999], ["Ga", 0.1667, 0.3333, 0.0999], ["Ga", 0.3333, 0.6667, 0.0999], ["Ga", 0.3333, 0.1667, 0.0999], ["Ga", 0.5, 0.5, 0.0999], ["Ga", 0.6667, 0.8333, 0.0999], ["Ga", 0.5, 0.0, 0.0999], ["Ga", 0.6667, 0.3333, 0.0999], ["Ga", 0.8333, 0.6667, 0.0999], ["Ga", 0.8333, 0.1667, 0.0999], ["N", 0.1667, 0.6667, 0.1123], ["N", 0.3333, 1.0, 0.1123], ["N", 0.1667, 0.1667, 0.1123], ["N", 0.3333, 0.5, 0.1123], ["N", 0.5, 0.8333, 0.1123], ["N", 0.5, 0.3333, 0.1123], ["N", 0.6667, 0.6667, 0.1123], ["N", 0.8333, 1.0, 0.1123], ["N", 0.6667, 0.1667, 0.1123], ["N", 0.8333, 0.5, 0.1123], ["N", 0.0, 0.8333, 0.1123], ["N", 1.0, 0.3333, 0.1123], ["Ga", 0.1667, 0.6667, 0.1499], ["Ga", 0.3333, 1.0, 0.1499], ["Ga", 0.1667, 0.1667, 0.1499], ["Ga", 0.3333, 0.5, 0.1499], ["Ga", 0.5, 0.8333, 0.1499], ["Ga", 0.5, 0.3333, 0.1499], ["Ga", 0.6667, 0.6667, 0.1499], ["Ga", 0.8333, 1.0, 0.1499], ["Ga", 0.6667, 0.1667, 0.1499], ["Ga", 0.8333, 0.5, 0.1499], ["Ga", 0.0, 0.8333, 0.1499], ["Ga", 1.0, 0.3333, 0.1499], ["N", 0.0, 0.5, 0.1622], ["N", 0.1667, 0.8333, 0.1622], ["N", 0.0, 0.0, 0.1622], ["N", 0.1667, 0.3333, 0.1622], ["N", 0.3333, 0.6667, 0.1622], ["N", 0.3333, 0.1667, 0.1622], ["N", 0.5, 0.5, 0.1622], ["N", 0.6667, 0.8333, 0.1622], ["N", 0.5, 0.0, 0.1622], ["N", 0.6667, 0.3333, 0.1622], ["N", 0.8333, 0.6667, 0.1622], ["N", 0.8333, 0.1667, 0.1622], ["Ga", 0.0, 0.5, 0.1999], ["Ga", 0.1667, 0.8333, 0.1999], ["Ga", 0.0, 0.0, 0.1999], ["Ga", 0.1667, 0.3333, 0.1999], ["Ga", 0.3333, 0.6667, 0.1999], ["Ga", 0.3333, 0.1667, 0.1999], ["Ga", 0.5, 0.5, 0.1999], ["Ga", 0.6667, 0.8333, 0.1999], ["Ga", 0.5, 0.0, 0.1999], ["Ga", 0.6667, 0.3333, 0.1999], ["Ga", 0.8333, 0.6667, 0.1999], ["Ga", 0.8333, 0.1667, 0.1999], ["N", 0.1667, 0.6667, 0.2122], ["N", 0.3333, 1.0, 0.2122], ["N", 0.1667, 0.1667, 0.2122], ["N", 0.3333, 0.5, 0.2122], ["N", 0.5, 0.8333, 0.2122], ["N", 0.5, 0.3333, 0.2122], ["N", 0.6667, 0.6667, 0.2122], ["N", 0.8333, 1.0, 0.2122], ["N", 0.6667, 0.1667, 0.2122], ["N", 0.8333, 0.5, 0.2122], ["N", 0.0, 0.8333, 0.2122], ["N", 1.0, 0.3333, 0.2122], ["H", 0.3333, 1.0, 0.2318], ["H", 0.1667, 0.1667, 0.2318], ["H", 0.3333, 0.5, 0.2318], ["H", 0.5, 0.8333, 0.2318], ["H", 0.6667, 0.6667, 0.2318], ["H", 0.6667, 0.1667, 0.2318], ["H", 0.8333, 0.5, 0.2318], ["H", 0.0, 0.8333, 0.2318], ["H", 1.0, 0.3333, 0.2318], ["O", 0.5038, 0.8268, 0.6574], ["O", 0.2363, 0.8939, 0.9154], ["Ba", 0.4181, 0.5731, 0.7451], ["Ba", 0.4846, 0.5554, 0.6642], ["O", 0.5459, 0.0751, 0.8832], ["Ba", 0.2436, 0.6022, 0.8095], ["O", 0.0621, 0.6737, 0.9739], ["Ba", 0.0474, 0.278, 0.62], ["O", 0.7769, 0.7637, 0.6655], ["O", 0.2075, 0.0699, 0.8321], ["Si", 0.6809, 0.1682, 0.5865], ["Ba", 0.0537, 0.0129, 0.7534], ["O", 0.7083, 0.4938, 0.7515], ["O", 0.8248, 0.6914, 0.5753], ["O", 0.4619, 0.6467, 0.8493], ["O", 0.2642, 0.1243, 0.9648], ["O", 0.5469, 0.0283, 0.5739], ["O", 0.725, 0.5713, 0.6301], ["O", 0.9619, 0.4196, 0.6414], ["Ba", 0.8861, 0.2172, 0.8127], ["O", 0.8827, 0.6404, 0.7128], ["O", 0.9164, 0.6432, 0.8754], ["O", 0.5291, 0.9729, 0.7109], ["O", 0.6882, 0.6421, 0.8331], ["O", 0.6562, 0.5062, 0.9224], ["Ba", 0.0298, 0.8025, 0.8302], ["O", 0.4564, 0.3988, 0.8405], ["Ba", 0.3096, 0.7683, 0.6886], ["Ba", 0.2916, 0.7554, 0.943], ["Ba", 0.1426, 0.2946, 0.7042], ["O", 0.7079, 0.276, 0.8487], ["O", 0.4688, 0.1871, 0.7835], ["O", 0.974, 0.9729, 0.5758], ["Ba", 0.7089, 0.8297, 0.8728], ["O", 0.2658, 0.3003, 0.7474], ["O", 0.4672, 0.5003, 0.5738], ["O", 0.2547, 0.2125, 0.6413], ["Ba", 0.5806, 0.0841, 0.6641], ["Ba", 0.4112, 0.9426, 0.7539], ["Si", 0.6623, 0.5073, 0.9531], ["O", 0.2899, 0.1901, 0.6917], ["Si", 0.8264, 0.7346, 0.6383], ["Ba", 0.7091, 0.4393, 0.7993], ["O", 0.9841, 0.7575, 0.64], ["Ba", 0.7446, 0.7912, 0.7857], ["Ba", 0.0893, 0.1512, 0.9372], ["O", 0.1838, 0.376, 0.5753], ["O", 0.9009, 0.0457, 0.7854], ["Ba", 0.2818, 0.272, 0.798], ["Ba", 0.3453, 0.8002, 0.8788], ["Ba", 0.1917, 0.2274, 0.8636], ["Ba", 0.6658, 0.4577, 0.8738], ["Ba", 0.7107, 0.89, 0.7006], ["Si", 0.7038, 0.1697, 0.8715], ["Ba", 0.4238, 0.144, 0.9262], ["Ba", 0.5037, 0.3476, 0.6081], ["Ba", 0.0302, 0.6483, 0.7555], ["O", 0.8054, 0.2703, 0.8954], ["Ba", 0.1822, 0.975, 0.6088], ["O", 0.6925, 0.8384, 0.5742], ["Ba", 0.516, 0.8332, 0.6092], ["O", 0.3319, 0.5619, 0.6994], ["O", 0.5257, 0.7788, 0.9094], ["O", 0.7981, 0.6518, 0.9637], ["Si", 0.7308, 0.5934, 0.7263], ["O", 0.7631, 0.073, 0.8594], ["O", 0.3328, 0.1613, 0.5775], ["O", 0.6624, 0.1444, 0.6169], ["O", 0.5207, 0.499, 0.9656], ["Si", 0.3417, 0.1779, 0.6629], ["O", 0.5116, 0.2868, 0.6598], ["Ba", 0.7994, 0.4803, 0.6701], ["O", 0.3151, 0.0178, 0.6586], ["O", 0.9002, 0.9581, 0.9116], ["Si", 0.5144, 0.5618, 0.8311], ["O", 0.9594, 0.7819, 0.7835], ["O", 0.7123, 0.7259, 0.7358], ["O", 0.6837, 0.314, 0.5765], ["O", 0.1182, 0.3493, 0.8324], ["O", 0.8894, 0.1926, 0.9626], ["O", 0.8222, 0.8415, 0.6161], ["O", 0.1568, 0.5389, 0.9094], ["Si", 0.8287, 0.8345, 0.5847], ["O", 0.1381, 0.7818, 0.5769], ["Ba", 0.9379, 0.4191, 0.9352], ["Ba", 0.3907, 0.5195, 0.9222], ["O", 0.6057, 0.4985, 0.7058], ["O", 0.3431, 0.5124, 0.6162], ["O", 0.2166, 0.5068, 0.9745], ["O", 0.962, 0.0418, 0.7094], ["Ba", 0.9694, 0.7754, 0.9173], ["Ba", 0.9483, 0.5639, 0.6028], ["Ba", 0.6989, 0.0143, 0.9269], ["O", 0.2591, 0.8036, 0.8344], ["O", 0.1938, 0.8906, 0.7313], ["O", 0.5056, 0.9853, 0.9617], ["O", 0.6755, 0.372, 0.9637], ["Ba", 0.4632, 0.2619, 0.7317], ["O", 0.2967, 0.2715, 0.9087], ["Si", 0.3337, 0.5093, 0.5854], ["O", 0.2911, 0.688, 0.7631], ["Ba", 0.4256, 0.0707, 0.8282], ["Ba", 0.0057, 0.4751, 0.8624], ["Ba", 0.0607, 0.8991, 0.6896], ["O", 0.8307, 0.1869, 0.576], ["O", 0.9533, 0.4926, 0.808], ["O", 0.4699, 0.5553, 0.8007], ["O", 0.3411, 0.6521, 0.5744]]}, "structure_after_r2scan": {"lattice_angstrom": [[9.567, 5.524, 0.0], [-9.567, 5.524, 0.0], [0.0, 0.0, 51.97]], "sites_fractional": [["Ga", 0.0027, 0.502, 0.5333], ["Ga", 0.1634, 0.829, 0.5436], ["Ga", 0.9998, 0.9999, 0.5405], ["Ga", 0.1694, 0.3366, 0.5404], ["Ga", 0.3349, 0.6672, 0.5391], ["Ga", 0.3321, 0.164, 0.5434], ["Ga", 0.4977, 0.5003, 0.5391], ["Ga", 0.6657, 0.8344, 0.5388], ["Ga", 0.5008, 0.0025, 0.5396], ["Ga", 0.665, 0.3296, 0.5407], ["Ga", 0.8337, 0.6726, 0.5399], ["Ga", 0.8316, 0.1664, 0.5406], ["N", 0.1693, 0.668, 0.527], ["N", 0.3302, 0.9964, 0.5288], ["N", 0.1659, 0.1679, 0.5289], ["N", 0.3321, 0.5001, 0.5262], ["N", 0.5, 0.8348, 0.5274], ["N", 0.5006, 0.3328, 0.5286], ["N", 0.6651, 0.6661, 0.527], ["N", 0.8343, 0.003, 0.5275], ["N", 0.6685, 0.1688, 0.5266], ["N", 0.8328, 0.5019, 0.5289], ["N", 0.0017, 0.8348, 0.5276], ["N", 0.9998, 0.3323, 0.5278], ["Ga", 0.1694, 0.6698, 0.4894], ["Ga", 0.3324, 0.9996, 0.4912], ["Ga", 0.1671, 0.1665, 0.491], ["Ga", 0.3332, 0.4999, 0.4895], ["Ga", 0.5003, 0.8341, 0.49], ["Ga", 0.4991, 0.3323, 0.4908], ["Ga", 0.6661, 0.6664, 0.4898], ["Ga", 0.834, 0.0006, 0.4902], ["Ga", 0.6668, 0.1667, 0.4898], ["Ga", 0.8309, 0.5002, 0.4898], ["Ga", 0.0012, 0.8341, 0.4905], ["Ga", 0.0001, 0.331, 0.4896], ["N", 0.0, 0.5, 0.4776], ["N", 0.1667, 0.8333, 0.4776], ["N", 0.0, 0.0, 0.4776], ["N", 0.1667, 0.3333, 0.4776], ["N", 0.3333, 0.6667, 0.4776], ["N", 0.3333, 0.1667, 0.4776], ["N", 0.5, 0.5, 0.4776], ["N", 0.6667, 0.8333, 0.4776], ["N", 0.5, 0.0, 0.4776], ["N", 0.6667, 0.3333, 0.4776], ["N", 0.8333, 0.6667, 0.4776], ["N", 0.8333, 0.1667, 0.4776], ["Ga", 0.0, 0.5, 0.4399], ["Ga", 0.1667, 0.8333, 0.4399], ["Ga", 0.0, 0.0, 0.4399], ["Ga", 0.1667, 0.3333, 0.4399], ["Ga", 0.3333, 0.6667, 0.4399], ["Ga", 0.3333, 0.1667, 0.4399], ["Ga", 0.5, 0.5, 0.4399], ["Ga", 0.6667, 0.8333, 0.4399], ["Ga", 0.5, 0.0, 0.4399], ["Ga", 0.6667, 0.3333, 0.4399], ["Ga", 0.8333, 0.6667, 0.4399], ["Ga", 0.8333, 0.1667, 0.4399], ["N", 0.1667, 0.6667, 0.4276], ["N", 0.3333, 1.0, 0.4276], ["N", 0.1667, 0.1667, 0.4276], ["N", 0.3333, 0.5, 0.4276], ["N", 0.5, 0.8333, 0.4276], ["N", 0.5, 0.3333, 0.4276], ["N", 0.6667, 0.6667, 0.4276], ["N", 0.8333, 1.0, 0.4276], ["N", 0.6667, 0.1667, 0.4276], ["N", 0.8333, 0.5, 0.4276], ["N", 0.0, 0.8333, 0.4276], ["N", 1.0, 0.3333, 0.4276], ["Ga", 0.1667, 0.6667, 0.39], ["Ga", 0.3333, 1.0, 0.39], ["Ga", 0.1667, 0.1667, 0.39], ["Ga", 0.3333, 0.5, 0.39], ["Ga", 0.5, 0.8333, 0.39], ["Ga", 0.5, 0.3333, 0.39], ["Ga", 0.6667, 0.6667, 0.39], ["Ga", 0.8333, 1.0, 0.39], ["Ga", 0.6667, 0.1667, 0.39], ["Ga", 0.8333, 0.5, 0.39], ["Ga", 0.0, 0.8333, 0.39], ["Ga", 1.0, 0.3333, 0.39], ["N", 0.0, 0.5, 0.3776], ["N", 0.1667, 0.8333, 0.3776], ["N", 0.0, 0.0, 0.3776], ["N", 0.1667, 0.3333, 0.3776], ["N", 0.3333, 0.6667, 0.3776], ["N", 0.3333, 0.1667, 0.3776], ["N", 0.5, 0.5, 0.3776], ["N", 0.6667, 0.8333, 0.3776], ["N", 0.5, 0.0, 0.3776], ["N", 0.6667, 0.3333, 0.3776], ["N", 0.8333, 0.6667, 0.3776], ["N", 0.8333, 0.1667, 0.3776], ["Ga", 0.0, 0.5, 0.34], ["Ga", 0.1667, 0.8333, 0.34], ["Ga", 0.0, 0.0, 0.34], ["Ga", 0.1667, 0.3333, 0.34], ["Ga", 0.3333, 0.6667, 0.34], ["Ga", 0.3333, 0.1667, 0.34], ["Ga", 0.5, 0.5, 0.34], ["Ga", 0.6667, 0.8333, 0.34], ["Ga", 0.5, 0.0, 0.34], ["Ga", 0.6667, 0.3333, 0.34], ["Ga", 0.8333, 0.6667, 0.34], ["Ga", 0.8333, 0.1667, 0.34], ["N", 0.1667, 0.6667, 0.3277], ["N", 0.3333, 1.0, 0.3277], ["N", 0.1667, 0.1667, 0.3277], ["N", 0.3333, 0.5, 0.3277], ["N", 0.5, 0.8333, 0.3277], ["N", 0.5, 0.3333, 0.3277], ["N", 0.6667, 0.6667, 0.3277], ["N", 0.8333, 1.0, 0.3277], ["N", 0.6667, 0.1667, 0.3277], ["N", 0.8333, 0.5, 0.3277], ["N", 0.0, 0.8333, 0.3277], ["N", 1.0, 0.3333, 0.3277], ["H", 0.3333, 1.0, 0.308], ["H", 0.1667, 0.1667, 0.308], ["H", 0.3333, 0.5, 0.308], ["H", 0.5, 0.8333, 0.308], ["H", 0.6667, 0.6667, 0.308], ["H", 0.6667, 0.1667, 0.308], ["H", 0.8333, 0.5, 0.308], ["H", 0.0, 0.8333, 0.308], ["H", 1.0, 0.3333, 0.308], ["Ga", 0.0227, 0.5244, 0.9983], ["Ga", 0.159, 0.8192, 0.9988], ["Ga", 0.0062, 0.0062, 0.0048], ["Ga", 0.1666, 0.3561, 0.0012], ["Ga", 0.3218, 0.6461, 0.003], ["Ga", 0.3217, 0.1585, 0.9971], ["Ga", 0.5011, 0.4939, 0.0002], ["Ga", 0.6652, 0.8289, 0.006], ["Ga", 0.4982, 0.9982, 0.996], ["Ga", 0.6672, 0.3344, 0.9984], ["Ga", 0.8371, 0.6641, 0.9973], ["Ga", 0.8384, 0.1776, 0.9966], ["N", 0.1777, 0.6736, 0.0162], ["N", 0.3278, 0.9932, 0.0104], ["N", 0.1647, 0.1798, 0.0121], ["N", 0.3442, 0.4967, 0.015], ["N", 0.4951, 0.8259, 0.0108], ["N", 0.4952, 0.3236, 0.0114], ["N", 0.67, 0.6641, 0.0124], ["N", 0.8329, 0.0021, 0.0109], ["N", 0.6659, 0.1653, 0.0102], ["N", 0.8378, 0.5012, 0.011], ["N", 0.9985, 0.8346, 0.0113], ["N", 0.9952, 0.3405, 0.0128], ["Ga", 0.1666, 0.6668, 0.0518], ["Ga", 0.3326, 0.9986, 0.0483], ["Ga", 0.1691, 0.1709, 0.05], ["Ga", 0.335, 0.4994, 0.0514], ["Ga", 0.4968, 0.833, 0.0498], ["Ga", 0.4991, 0.3309, 0.049], ["Ga", 0.6671, 0.6641, 0.0502], ["Ga", 0.834, 0.0027, 0.0504], ["Ga", 0.6665, 0.167, 0.0484], ["Ga", 0.8343, 0.4994, 0.0487], ["Ga", 0.9997, 0.8314, 0.0498], ["Ga", 0.9987, 0.3348, 0.0497], ["N", 0.0, 0.5, 0.0623], ["N", 0.1667, 0.8333, 0.0623], ["N", 0.0, 0.0, 0.0623], ["N", 0.1667, 0.3333, 0.0623], ["N", 0.3333, 0.6667, 0.0623], ["N", 0.3333, 0.1667, 0.0623], ["N", 0.5, 0.5, 0.0623], ["N", 0.6667, 0.8333, 0.0623], ["N", 0.5, 0.0, 0.0623], ["N", 0.6667, 0.3333, 0.0623], ["N", 0.8333, 0.6667, 0.0623], ["N", 0.8333, 0.1667, 0.0623], ["Ga", 0.0, 0.5, 0.0999], ["Ga", 0.1667, 0.8333, 0.0999], ["Ga", 0.0, 0.0, 0.0999], ["Ga", 0.1667, 0.3333, 0.0999], ["Ga", 0.3333, 0.6667, 0.0999], ["Ga", 0.3333, 0.1667, 0.0999], ["Ga", 0.5, 0.5, 0.0999], ["Ga", 0.6667, 0.8333, 0.0999], ["Ga", 0.5, 0.0, 0.0999], ["Ga", 0.6667, 0.3333, 0.0999], ["Ga", 0.8333, 0.6667, 0.0999], ["Ga", 0.8333, 0.1667, 0.0999], ["N", 0.1667, 0.6667, 0.1123], ["N", 0.3333, 1.0, 0.1123], ["N", 0.1667, 0.1667, 0.1123], ["N", 0.3333, 0.5, 0.1123], ["N", 0.5, 0.8333, 0.1123], ["N", 0.5, 0.3333, 0.1123], ["N", 0.6667, 0.6667, 0.1123], ["N", 0.8333, 1.0, 0.1123], ["N", 0.6667, 0.1667, 0.1123], ["N", 0.8333, 0.5, 0.1123], ["N", 0.0, 0.8333, 0.1123], ["N", 1.0, 0.3333, 0.1123], ["Ga", 0.1667, 0.6667, 0.1499], ["Ga", 0.3333, 1.0, 0.1499], ["Ga", 0.1667, 0.1667, 0.1499], ["Ga", 0.3333, 0.5, 0.1499], ["Ga", 0.5, 0.8333, 0.1499], ["Ga", 0.5, 0.3333, 0.1499], ["Ga", 0.6667, 0.6667, 0.1499], ["Ga", 0.8333, 1.0, 0.1499], ["Ga", 0.6667, 0.1667, 0.1499], ["Ga", 0.8333, 0.5, 0.1499], ["Ga", 0.0, 0.8333, 0.1499], ["Ga", 1.0, 0.3333, 0.1499], ["N", 0.0, 0.5, 0.1622], ["N", 0.1667, 0.8333, 0.1622], ["N", 0.0, 0.0, 0.1622], ["N", 0.1667, 0.3333, 0.1622], ["N", 0.3333, 0.6667, 0.1622], ["N", 0.3333, 0.1667, 0.1622], ["N", 0.5, 0.5, 0.1622], ["N", 0.6667, 0.8333, 0.1622], ["N", 0.5, 0.0, 0.1622], ["N", 0.6667, 0.3333, 0.1622], ["N", 0.8333, 0.6667, 0.1622], ["N", 0.8333, 0.1667, 0.1622], ["Ga", 0.0, 0.5, 0.1999], ["Ga", 0.1667, 0.8333, 0.1999], ["Ga", 0.0, 0.0, 0.1999], ["Ga", 0.1667, 0.3333, 0.1999], ["Ga", 0.3333, 0.6667, 0.1999], ["Ga", 0.3333, 0.1667, 0.1999], ["Ga", 0.5, 0.5, 0.1999], ["Ga", 0.6667, 0.8333, 0.1999], ["Ga", 0.5, 0.0, 0.1999], ["Ga", 0.6667, 0.3333, 0.1999], ["Ga", 0.8333, 0.6667, 0.1999], ["Ga", 0.8333, 0.1667, 0.1999], ["N", 0.1667, 0.6667, 0.2122], ["N", 0.3333, 1.0, 0.2122], ["N", 0.1667, 0.1667, 0.2122], ["N", 0.3333, 0.5, 0.2122], ["N", 0.5, 0.8333, 0.2122], ["N", 0.5, 0.3333, 0.2122], ["N", 0.6667, 0.6667, 0.2122], ["N", 0.8333, 1.0, 0.2122], ["N", 0.6667, 0.1667, 0.2122], ["N", 0.8333, 0.5, 0.2122], ["N", 0.0, 0.8333, 0.2122], ["N", 1.0, 0.3333, 0.2122], ["H", 0.3333, 1.0, 0.2318], ["H", 0.1667, 0.1667, 0.2318], ["H", 0.3333, 0.5, 0.2318], ["H", 0.5, 0.8333, 0.2318], ["H", 0.6667, 0.6667, 0.2318], ["H", 0.6667, 0.1667, 0.2318], ["H", 0.8333, 0.5, 0.2318], ["H", 0.0, 0.8333, 0.2318], ["H", 1.0, 0.3333, 0.2318], ["O", 0.4975, 0.8358, 0.6588], ["O", 0.2464, 0.8752, 0.9162], ["Ba", 0.4072, 0.5671, 0.746], ["Ba", 0.4736, 0.5489, 0.6664], ["O", 0.5485, 0.07, 0.8834], ["Ba", 0.2357, 0.5954, 0.809], ["O", 0.0641, 0.679, 0.9726], ["Ba", 0.0516, 0.2865, 0.6221], ["O", 0.7615, 0.7574, 0.6657], ["O", 0.1815, 0.0534, 0.8335], ["Si", 0.6759, 0.1665, 0.5868], ["Ba", 0.0405, 0.0153, 0.7554], ["O", 0.6957, 0.4938, 0.7529], ["O", 0.8196, 0.6902, 0.5752], ["O", 0.4685, 0.6088, 0.8574], ["O", 0.2439, 0.1077, 0.9656], ["O", 0.5438, 0.0257, 0.574], ["O", 0.7174, 0.5685, 0.6299], ["O", 0.9527, 0.4208, 0.6418], ["Ba", 0.8777, 0.2142, 0.8124], ["O", 0.8692, 0.6384, 0.7137], ["O", 0.9278, 0.6348, 0.8795], ["O", 0.5215, 0.9861, 0.7121], ["O", 0.6969, 0.6444, 0.8341], ["O", 0.6437, 0.4998, 0.9215], ["Ba", 0.0216, 0.7782, 0.8292], ["O", 0.4847, 0.3865, 0.838], ["Ba", 0.3048, 0.7746, 0.6915], ["Ba", 0.3091, 0.7325, 0.9424], ["Ba", 0.1254, 0.2951, 0.7072], ["O", 0.7109, 0.2618, 0.8478], ["O", 0.4594, 0.1801, 0.7852], ["O", 0.968, 0.9702, 0.5759], ["Ba", 0.7178, 0.8215, 0.8746], ["O", 0.2524, 0.2951, 0.7497], ["O", 0.4639, 0.4979, 0.5738], ["O", 0.2445, 0.2115, 0.6398], ["Ba", 0.5703, 0.0903, 0.6654], ["Ba", 0.4007, 0.9434, 0.7561], ["Si", 0.6506, 0.5041, 0.9522], ["O", 0.2741, 0.1968, 0.6909], ["Si", 0.8155, 0.7311, 0.6388], ["Ba", 0.6962, 0.4244, 0.7997], ["O", 0.9747, 0.7589, 0.6403], ["Ba", 0.7284, 0.7796, 0.7863], ["Ba", 0.0959, 0.1752, 0.9373], ["O", 0.1822, 0.3786, 0.5754], ["O", 0.8662, 0.0341, 0.7844], ["Ba", 0.2786, 0.2719, 0.8014], ["Ba", 0.3502, 0.8034, 0.8783], ["Ba", 0.1065, 0.156, 0.8663], ["Ba", 0.6809, 0.4488, 0.8743], ["Ba", 0.6979, 0.8909, 0.7016], ["Si", 0.707, 0.1625, 0.8717], ["Ba", 0.4141, 0.1289, 0.9259], ["Ba", 0.497, 0.3444, 0.609], ["Ba", 0.0208, 0.6521, 0.7554], ["O", 0.8049, 0.2693, 0.8953], ["Ba", 0.1733, 0.9732, 0.6101], ["O", 0.6871, 0.8369, 0.5739], ["Ba", 0.5171, 0.8335, 0.6114], ["O", 0.3237, 0.5619, 0.7008], ["O", 0.5265, 0.7791, 0.9105], ["O", 0.7894, 0.6481, 0.9628], ["Si", 0.7166, 0.5894, 0.7272], ["O", 0.7724, 0.0663, 0.8619], ["O", 0.3263, 0.1568, 0.5775], ["O", 0.6557, 0.1433, 0.6171], ["O", 0.5095, 0.4967, 0.9648], ["Si", 0.3283, 0.1808, 0.6627], ["O", 0.4981, 0.291, 0.6598], ["Ba", 0.7852, 0.4807, 0.672], ["O", 0.3033, 0.0211, 0.6589], ["O", 0.9187, 0.9724, 0.9104], ["Si", 0.5226, 0.5501, 0.8336], ["O", 0.9537, 0.7871, 0.7835], ["O", 0.6935, 0.7201, 0.7359], ["O", 0.6774, 0.3112, 0.5764], ["O", 0.1115, 0.3322, 0.834], ["O", 0.8814, 0.1979, 0.9628], ["O", 0.8117, 0.8378, 0.6162], ["O", 0.1593, 0.5109, 0.9094], ["Si", 0.8221, 0.8323, 0.585], ["O", 0.1318, 0.7791, 0.5768], ["Ba", 0.9367, 0.4249, 0.9342], ["Ba", 0.3949, 0.5028, 0.9047], ["O", 0.594, 0.4903, 0.7066], ["O", 0.3407, 0.5145, 0.6164], ["O", 0.1902, 0.5037, 0.9771], ["O", 0.9505, 0.0418, 0.7095], ["Ba", 0.9865, 0.7838, 0.9195], ["Ba", 0.9401, 0.5625, 0.605], ["Ba", 0.7003, 0.0155, 0.9268], ["O", 0.2678, 0.8039, 0.8341], ["O", 0.1848, 0.8937, 0.7318], ["O", 0.5023, 0.9799, 0.9619], ["O", 0.6652, 0.3696, 0.9632], ["Ba", 0.4465, 0.2536, 0.7318], ["O", 0.2788, 0.2368, 0.9057], ["Si", 0.3327, 0.511, 0.5857], ["O", 0.2803, 0.6839, 0.7633], ["Ba", 0.4157, 0.0785, 0.8309], ["Ba", 0.0153, 0.4653, 0.8634], ["Ba", 0.052, 0.902, 0.6905], ["O", 0.8258, 0.1861, 0.576], ["O", 0.9567, 0.4998, 0.8099], ["O", 0.4647, 0.5591, 0.805], ["O", 0.3436, 0.6549, 0.5744]]}, "definitions": "The barrier for holes is the channel's valence edge less the insulator's, and that for electrons is the insulator's conduction edge less the channel's. By our own rule, the glass's valence edge passes over one filled level for every 20 anions, which in oxides usually puts it 0.2 to 0.7 eV under the highest, and with nitrogen can put it further. Its conduction edge passes over up to as many empty levels that are spread over fewer than ten atoms.", "run_times": ["r²SCAN and HSE06 on the channel's crystal (4 atoms): 11 s on 16 vCPUs (Intel Xeon).", "melt, quench and vibrations of the glass with PET-MAD, 6 runs (99 atoms): 1,339 to 1,842 s each on 4 vCPUs (AMD EPYC).", "r²SCAN relaxation of the glass in the DFT code, 6 runs (99 atoms): 392 to 1,253 s each on 16 vCPUs (Intel Xeon).", "levels of the glass in the DFT code, once with HSE06 and twice with dielectric-dependent PBE0, 6 runs (99 atoms): 491 to 1,026 s each on 16 vCPUs (Intel Xeon).", "melt and quench of the insulator on the channel with PET-MAD, 10 runs (276 atoms): 1,271 to 3,115 s each on 16 vCPUs (AMD EPYC).", "r²SCAN relaxation of the stack in the DFT code, 10 runs (366 atoms): 627 to 1,611 s each on 16 vCPUs (Intel Xeon)."]}